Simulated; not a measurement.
{"formula": "Y2PdSn", "space_group": "P2_1/m", "property": "electric field gradients and quadrupole couplings", "method": {"name": "r²SCAN", "program": "our DFT code", "known_error": "In our tests on 74 crystals, 83 quadrupole couplings of various elements lay typically 10% from the measured ones, and within 25% four times in five, though small ones can be far off."}, "notes": ["The gradients are for atoms at rest. Vzz is the tensor's principal value of largest size. A coupling is the size of eQVzz/h, for the isotope's tabulated quadrupole moment Q (Stone, IAEA, INDC(NDS)-0833, 2021). A site's number counts its element's sites in the structure's order.", "Spin–orbit coupling is left out, which can move the gradients at and beside Sn. In our tests it moved some heavy elements' by next to nothing, and Bi's in Bi₂Se₃ by over half.", "The gradient at Pd is what is left of large parts that cancel. In our repeats of gradients over 0.3 × 10²¹ V/m² that passed our other checks, our DFT code's and VASP's sizes differed by over a quarter at 3 of 36 sites of Pd and 12 of 55 of Pt."], "caution": "Some of these results are doubtful; see the notes after them.", "values": {"sites": {"Y1": {"Vzz_1e21_V_per_m2": -1.87, "asymmetry": 0.83}, "Y2": {"Vzz_1e21_V_per_m2": 1.34, "asymmetry": 0.56}, "Pd": {"Vzz_1e21_V_per_m2": 13.0, "asymmetry": 0.35, "Vzz_axis": "along c", "isotope": "105Pd", "quadrupole_coupling_size_MHz": 207, "highest_NQR_line_MHz": 60.7}, "Sn": {"Vzz_1e21_V_per_m2": -4.02, "asymmetry": 0.16}}}, "structure": {"cell": {"a": 6.085, "b": 4.408, "c": 8.06, "beta": 110.65}, "sites": [["Y", "2e", 0.2101, 0.25, 0.4455], ["Y", "2e", 0.2268, 0.25, 0.9084], ["Pd", "2e", 0.6565, 0.25, 0.2931], ["Sn", "2e", 0.6749, 0.25, 0.7926]], "relaxed_in": "r²SCAN", "starting_structure": "a calculated one from the Alexandria database"}, "ground_state": {"method": "r²SCAN", "program": "our DFT code", "energy_above_hull_meV_per_atom": 17, "magnetic_order": "none"}, "notes_on_the_results": {"notes": ["By Löwdin's projections, Pd's d orbitals hold 9.30 electrons, and dxy + dx²−y² − (dxz + dyz)/2 − dz² is −0.05, with z along the axis of Vzz. These counts move charge from anions to cations, so they compare only between sites with like neighbours, and to about 0.03 electron. A positive imbalance makes Vzz more positive, but uneven p orbitals, which aren't counted, often outweigh it.", "At Y1, Y2 and Sn, a coarser mesh of k-points may change the gradient by up to a quarter, or by 0.04 × 10²¹ V/m² where it is small.", "Where the asymmetry is near 1, Vzz's sign and axis say little."]}, "run_times": {"this_property": ["Our DFT code, r²SCAN single point with electric field gradients, 2 runs (8 atoms): 21 s (960 k-points) and 33 s (1,980 k-points) on 16 vCPUs (AMD EPYC).", "Our DFT code, r²SCAN single point (8 atoms, 432 k-points): 15 s on 16 vCPUs (AMD EPYC).", "Together these used 18 vCPU-minutes."]}}